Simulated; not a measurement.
{"formula": "CoSbAsO6", "space_group": "P-31c", "property": "band gap and magnetic moments under pressure", "method": {"name": "r²SCAN+U (U = 2.3 eV on Co), from cells of slightly less and more volume with the shape and atoms relaxed, at 0 K", "program": "dft", "known_error": "In our tests of r²SCAN on nine mostly stiff crystals without moments, the gap's dE/d ln V was on average 1.0 eV from the measured one and its dE/dP 7 meV per GPa, though a soft crystal's error per GPa can be many times that, and those tests say nothing of a magnet's slopes."}, "notes": ["The slopes leave out spin–orbit coupling, which can change them.", "The remaining notes are on the crystal's structure and ground state.", "In our tests on oxides, the gap in r²SCAN with a U missed measured ones by 0.5 eV on average, and was about as often too wide as too narrow.", "r²SCAN+U can choose the wrong magnetic order, or give one to a crystal that really has none."], "caution": "Some of these results are doubtful; see the notes after them.", "values": {"gap_slope_with_pressure_meV_per_GPa": 10.5, "gap_slope_with_log_volume_eV": -1.5, "least_direct_gap_slope_with_log_volume_eV": -0.81, "log_moment_slope_with_log_volume": 0.0, "hydrostatic_bulk_modulus_GPa": 143}, "structure": {"cell": {"a": 5, "c": 8.946}, "sites": [["Co", "2b", 0, 0, 0], ["Sb", "2c", "1/3", "2/3", 0.25], ["As", "2d", "2/3", "1/3", 0.25], ["O", "12i", 0.0215, 0.3685, 0.6346]], "relaxed_in": "r²SCAN+U (U = 2.3 eV on Co)", "starting_structure": "a calculated one from the Alexandria database"}, "ground_state": {"method": "r²SCAN+U", "program": "dft", "energy_above_hull_meV_per_atom": 55, "band_gap_eV": 2.68, "band_gap_with_spin_orbit_eV": 2.68, "magnetic_order": "antiferromagnetic"}, "notes_on_the_results": {"notes": ["With 2% less and more volume (steps of 0.02 in ln V), and the shape and atoms relaxed, in the same magnetic order, the pressure changes by +3.01 and −2.72 GPa, which is a bulk modulus of 143 GPa. Each 1% of volume changes a by 0.19% and c by 0.62%.", "The r²SCAN+U gap changes by +29 meV when squeezed and by −31 meV when stretched, so dE/d ln V is −1.50 eV and dE/dP is 10.5 meV per GPa.", "The least direct gap changes by +18 meV when squeezed and by −15 meV when stretched, so its dE/d ln V is −0.81 eV and its dE/dP is 5.7 meV per GPa.", "The integral of the spin density's size, which is 0.33 μB per atom, changes by −0.01% when squeezed and by +0.01% when stretched, so d ln m/d ln V is 0.00.", "A slope of under 1 eV in the volume is within the method's error, so even its sign is unsure."]}, "run_times": {"this_property": ["r²SCAN+U relaxation in a fixed cell, 5 runs (18 atoms, 320 k-points, spin-polarised): from 20 s (1 step) to 35 s (4 steps) on 16 vCPUs (AMD EPYC), summing to 2.4 min.", "r²SCAN+U single point with band energies, 3 runs (18 atoms, 320 k-points, bands at 30 k-points, spin-polarised): 19 to 21 s each on 16 vCPUs (AMD EPYC), summing to 60 s.", "Together these used 54 vCPU-minutes."]}}